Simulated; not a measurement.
{"formula": "Y2Cu15Al2", "space_group": "R-3m", "property": "Bader charges", "method": {"name": "r²SCAN, with Bader's analysis of the density", "program": "our DFT code", "known_error": "In our tests on over 100 crystals, our DFT code's and VASP's mean charges of an element differed by 0.01 e in the median, and by about 0.3 e at most, in perchlorates, where our DFT code's match a calculation with all the electrons."}, "notes": ["Sites are numbered by element in the order of the structure's list, and are given only where an element's atoms differ by 0.05 e or more.", "A Bader charge is not an oxidation state: in a salt it's usually smaller, and in an alloy it also counts how the atoms share the space.", "Our own script averages the atoms' charges, and gives any maximum of the density on a bond between two like atoms of a non-metal or metalloid to those atoms.", "Electrons between the atoms, as in an electride, count as an atom's unless the density has a maximum there."], "structure": {"cell": {"a": 8.468, "c": 12.582}, "sites": [["Y", "6c", 0, 0, 0.3496], ["Cu", "9d", 0.5, 0, 0.5], ["Cu", "18f", 0.2942, 0, 0], ["Cu", "18h", 0.1669, 0.8331, 0.4858], ["Al", "6c", 0, 0, 0.1031]], "relaxed_in": "r²SCAN", "starting_structure": "a calculated one from the Alexandria database"}, "values": {"mean_charges_e": {"Y": 1.76, "Cu": -0.37, "Al": 1.0}, "charges_of_unlike_sites_e": {"Cu1": -0.5, "Cu2": -0.29, "Cu3": -0.38}, "mean_basin_volumes_Å3": {"Y": 15.0, "Cu": 13.9, "Al": 10.7}}, "ground_state": {"method": "r²SCAN", "program": "our DFT code", "energy_above_hull_meV_per_atom": 31, "magnetic_order": "none"}, "run_times": {"this_property": ["Our DFT code, r²SCAN single point with Bader charges (19 atoms, 400 k-points): 25 s on 16 vCPUs (Intel Xeon)."]}}